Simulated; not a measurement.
{"series": "Knocking atoms off α-cristobalite SiO₂(101) with 4.9 OCH₃ per nm², along the normal", "what_changes": "the kicked atoms", "about": "These values are gathered from the members' own records, and the series may have further members that aren't given here. A pair of members is compared in the methods that have both. The methods disagree on it if two put it in opposite orders, each by more than any stated margin, and it's otherwise too close to tell if one is within that margin. Signs are counted likewise. A percentage is null where the mean size is within the margin. Agreement between methods doesn't show that they're right.", "quantities": [{"quantity": "the least kick that takes it off, in eV", "methods_and_checks": ["Molecular dynamics in r²SCAN in VASP, on few k-points, with each threshold found to within 3%. Where surfaces are compared, each has one site, chosen for its few bonds to the host, and beside a foreign atom if any is. It needn't be the easiest site. A group's atoms all get the same velocity, and the threshold for a recoil of just one of them could be quite different. A sample was searched again in other functionals. Three thresholds in r²SCAN were checked against electron-beam damage. A threshold's largest part is the energy to free an atom, which was checked by 24 elements' cohesive energies, without zero-point or spin–orbit terms. In r²SCAN those are a mean of 0.36 eV (6%) off, and the differences between elements 0.51 eV (25%), of which 94% have the right sign. The three thresholds meet the marks that were set beforehand, and those differences miss theirs, of 20%. Neither check has a surface of this sort, so it's unchecked."], "members": [{"member": "CH₃ from atom 120, with 1 bond to O", "r²SCAN": 6.03}, {"member": "H from atom 132, with 1 bond to C", "r²SCAN": 4.83}, {"member": "O from atom 84, with 2 bonds to Si", "r²SCAN": 11.7, "PBEsol": 11.7, "RPBE": 11.4}, {"member": "O(CH₃) from atom 116, with 1 bond to Si", "r²SCAN": 7.04}, {"member": "SiO(CH₃) from atom 80, with 3 bonds to O", "note": "A weaker kick tears the group apart, so this doesn't show how strongly its leading atom is held. Its own record lists doubts.", "r²SCAN": 30.8}]}, {"quantity": "the frozen removal energy, in eV", "methods_and_checks": ["In VASP, on few k-points. The energy to take the kicked atoms far away with every atom frozen, theirs and the slab's, as single points on the r²SCAN structure. The slab and the free atoms are each neutral, and each the lowest that a few starting spins led to. The other methods start from r²SCAN's electronic states, and only rVV10 has long-range dispersion. Nothing relaxes, so it's more than a desorption energy. It can't be measured."], "members": [{"member": "CH₃ from atom 120, with 1 bond to O", "r²SCAN": 4.51, "r²SCAN+rVV10": 4.63, "PBEsol": 5.14, "RPBE": 4.36, "HSE06": 4.65}, {"member": "H from atom 132, with 1 bond to C", "r²SCAN": 4.65, "r²SCAN+rVV10": 4.66, "PBEsol": 4.87, "RPBE": 4.59, "HSE06": 4.73}, {"member": "O from atom 84, with 2 bonds to Si", "r²SCAN": 9.51, "r²SCAN+rVV10": 9.58, "PBEsol": 9.68, "RPBE": 8.76, "HSE06": 9.29}, {"member": "O(CH₃) from atom 116, with 1 bond to Si", "r²SCAN": 5.42, "r²SCAN+rVV10": 5.58, "PBEsol": 5.58, "RPBE": 4.85, "HSE06": 5.34}, {"member": "SiO(CH₃) from atom 80, with 3 bonds to O", "note": "Its own record lists doubts.", "r²SCAN": 15.98, "r²SCAN+rVV10": 16.27, "PBEsol": 15.99, "RPBE": 14.38, "HSE06": 15.81}], "agreement": {"margin": 0.1, "all methods": {"on_each_member's_sign": {"agree": 5, "disagree": 0}, "on_each_pair's_order": {"agree": 9, "disagree": 1}}, "r²SCAN+rVV10 against r²SCAN": {"on_each_member's_sign": {"agree": 5, "disagree": 0}, "on_each_pair's_order": {"agree": 9, "disagree": 0, "too_close_to_tell": 1}, "mean_difference": 0.13, "mean_absolute_difference_as_percent_of_the_mean_size": 1.6, "mean_absolute_difference_in_changes_between_members_as_percent_of_their_mean_size": 2.3}, "PBEsol against r²SCAN": {"on_each_member's_sign": {"agree": 5, "disagree": 0}, "on_each_pair's_order": {"agree": 9, "disagree": 1}, "mean_difference": 0.238, "mean_absolute_difference_as_percent_of_the_mean_size": 3.0, "mean_absolute_difference_in_changes_between_members_as_percent_of_their_mean_size": 4.7}, "RPBE against r²SCAN": {"on_each_member's_sign": {"agree": 5, "disagree": 0}, "on_each_pair's_order": {"agree": 10, "disagree": 0}, "mean_difference": -0.626, "mean_absolute_difference_as_percent_of_the_mean_size": 7.8, "mean_absolute_difference_in_changes_between_members_as_percent_of_their_mean_size": 13.2}, "HSE06 against r²SCAN": {"on_each_member's_sign": {"agree": 5, "disagree": 0}, "on_each_pair's_order": {"agree": 9, "disagree": 0, "too_close_to_tell": 1}, "mean_difference": -0.05, "mean_absolute_difference_as_percent_of_the_mean_size": 1.7, "mean_absolute_difference_in_changes_between_members_as_percent_of_their_mean_size": 3.5}}}]}